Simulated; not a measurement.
{"material": "GaSe on GaS", "family": "stacked monolayers of unlike semiconductors", "design": {"first": "GaS", "second": "GaSe"}, "what": "The band offsets of one monolayer on another. The barrier for an electron is the second sheet's conduction edge less the first's, and for a hole the first's valence edge less the second's. Where a sheet's two faces are of different elements, the one named last faces the other sheet. A polar sheet's free structure may be given either way up. No sheet's stability was tested. Structures are Cartesian, in Å.", "method": "Each free sheet is relaxed in r²SCAN+rVV10 within its structure type, after a rough relaxation in PBEsol. Its band edges against the vacuum are HSE06's, with r²SCAN's shift by spin–orbit coupling. A slightly strained common cell, relaxed in r²SCAN+rVV10, adds the dipole that joining makes. It stands for a twisted or incommensurate stack, on which the spacing and binding depend. The sheets' mixing of states and screening of each other are left out, as are excitons, and an alloy is one ordered cell. All is in VASP, without spin polarisation.", "check_against_measurements": {"summary": "No barrier for electrons was scored against a measurement in this family. Five between dichalcogenides of Mo, W or Pt were missed by 0.07 eV on average (Baranowski 2017, Li 2021, Catanzaro 2023, Zhao 2024, Zhang 2025). The one that was found for another sheet, from MoS₂ into BN, is converted from two measurements for holes that disagree (Xing 2020, Huberich 2026), and the calculation is 1.3 eV under their mean. The barrier for holes failed its check, mostly through doubtful measurements that it missed by up to 2.8 eV, as from WSe₂ into SnS₂ (Zribi 2019). It was 0.4 to 0.5 eV too small into BN from three dichalcogenides (Ulstrup 2019, Sushko 2020, Magorrian 2022), and 0.4 too large from MoSe₂ into PbI₂ (Xiao 2020). From WS₂ into GaS it is 0.97 eV, against 0.58 for stoichiometric GaS and 0.92 for a sulphur-poor film (Lu 2021). The least change below is a guess from those misses. No binding energy was checked.", "properties": {"barrier for electrons": {"bar": "unchecked", "least_change_taken_as_resolved": "0.6 eV"}}, "failed": {"barrier for holes": "an error in a change of 1.12 eV, against a bar of 0.35 and 1.07 for predicting no change, mostly through three doubtful measurements among nine"}}, "caution": "Some of these results are doubtful; see the notes after them.", "first": {"name": "GaS", "formula": "GaS", "structure_type": "like GaSe, with pairs of bonded cations", "edges_against_the_facing_vacuum_eV": {"r2SCAN": {"valence": -6.477, "conduction": -3.628}, "HSE06": {"valence": -6.811, "conduction": -3.51}, "HSE06_with_spin_orbit_shift": {"valence": -6.807, "conduction": -3.509}}, "edges_in_this_cell's_zone": ["0.34 Å⁻¹ from Γ", "M"], "gap_eV": 3.297, "least_direct_gap_eV": 3.82, "vacuum_rise_from_far_to_facing_side_eV": 0.0, "before_relaxing": {"symbols": ["S", "Ga", "Ga", "S"], "cell": [[3.4958, 0.0, 0.0], [-1.7479, 3.027452, 0.0], [0.0, 0.0, 18.517846]], "positions": [[0.0, 2.018301, 7.0], [0.0, 0.0, 8.038923], [0.0, 0.0, 10.478923], [0.0, 2.018301, 11.517846]]}, "relaxed": {"symbols": ["S", "Ga", "Ga", "S"], "cell": [[3.574396, 0.0, 0.0], [-1.787198, 3.095518, 0.0], [0.0, 0.0, 18.595889]], "positions": [[-0.0, 2.063679, 7.0], [-0.0, 0.0, 8.078039], [-0.0, 0.0, 10.51785], [-0.0, 2.063679, 11.595889]]}}, "second": {"name": "GaSe", "formula": "GaSe", "structure_type": "like GaSe, with pairs of bonded cations", "edges_against_the_facing_vacuum_eV": {"r2SCAN": {"valence": -6.069, "conduction": -3.491}, "HSE06": {"valence": -6.356, "conduction": -3.353}, "HSE06_with_spin_orbit_shift": {"valence": -6.333, "conduction": -3.35}}, "edges_in_this_cell's_zone": ["0.28 Å⁻¹ from Γ", "Γ"], "gap_eV": 2.983, "least_direct_gap_eV": 3.05, "vacuum_rise_from_far_to_facing_side_eV": 0.0, "before_relaxing": {"symbols": ["Se", "Ga", "Ga", "Se"], "cell": [[3.7268, 0.0, 0.0], [-1.8634, 3.227503, 0.0], [0.0, 0.0, 18.655148]], "positions": [[0.0, 2.151669, 7.0], [0.0, 0.0, 8.107574], [0.0, 0.0, 10.547574], [0.0, 2.151669, 11.655148]]}, "relaxed": {"symbols": ["Se", "Ga", "Ga", "Se"], "cell": [[3.751026, 0.0, 0.0], [-1.875513, 3.248484, 0.0], [0.0, 0.0, 18.760122]], "positions": [[-0.0, 2.165656, 7.0], [-0.0, 0.0, 8.164081], [-0.0, 0.0, 10.596041], [-0.0, 2.165656, 11.760122]]}}, "alignment": "type II, with electrons in GaS and holes in GaSe, 2.80 eV apart", "barriers_from_first_into_second_eV": {"electron": 0.182, "hole": -0.497}, "stack": {"principal_strains": [[0.0041, 0.0041], [-0.0041, -0.0041]], "spacing_A": 3.538, "rigid_binding_meV_per_A2": 12.26, "rise_of_second_sheet_by_the_dipole_eV": 0.023, "before_relaxing": {"symbols": ["S", "Ga", "Ga", "S", "S", "Ga", "Ga", "S", "S", "Ga", "Ga", "S", "S", "Ga", "Ga", "S", "S", "Ga", "Ga", "S", "S", "Ga", "Ga", "S", "S", "Ga", "Ga", "S", "S", "Ga", "Ga", "S", "S", "Ga", "Ga", "S", "S", "Ga", "Ga", "S", "S", "Ga", "Ga", "S", "S", "Ga", "Ga", "S", "S", "Ga", "Ga", "S", "Se", "Ga", "Ga", "Se", "Se", "Ga", "Ga", "Se", "Se", "Ga", "Ga", "Se", "Se", "Ga", "Ga", "Se", "Se", "Ga", "Ga", "Se", "Se", "Ga", "Ga", "Se", "Se", "Ga", "Ga", "Se", "Se", "Ga", "Ga", "Se", "Se", "Ga", "Ga", "Se", "Se", "Ga", "Ga", "Se", "Se", "Ga", "Ga", "Se", "Se", "Ga", "Ga", "Se"], "cell": [[12.940911, 0.0, 0.0], [-6.470456, 11.207158, 0.0], [0.0, 0.0, 26.695011]], "positions": [[-1.493182, 8.908253, 7.0], [-2.986364, 10.345069, 8.078039], [-2.986364, 10.345069, 10.51785], [-1.493182, 8.908253, 11.595889], [1.99091, 8.046164, 7.0], [0.497727, 9.48298, 8.078039], [0.497727, 9.48298, 10.51785], [1.99091, 8.046164, 11.595889], [5.475001, 7.184075, 7.0], [3.981819, 8.620891, 8.078039], [3.981819, 8.620891, 10.51785], [5.475001, 7.184075, 11.595889], [8.959092, 6.321986, 7.0], [7.46591, 7.758802, 8.078039], [7.46591, 7.758802, 10.51785], [8.959092, 6.321986, 11.595889], [-0.497727, 5.459897, 7.0], [-1.99091, 6.896713, 8.078039], [-1.99091, 6.896713, 10.51785], [-0.497727, 5.459897, 11.595889], [2.986364, 4.597808, 7.0], [1.493182, 6.034623, 8.078039], [1.493182, 6.034623, 10.51785], [2.986364, 4.597808, 11.595889], [6.470456, 3.735719, 7.0], [4.977273, 5.172534, 8.078039], [4.977273, 5.172534, 10.51785], [6.470456, 3.735719, 11.595889], [9.954547, 2.87363, 7.0], [8.461365, 4.310445, 8.078039], [8.461365, 4.310445, 10.51785], [9.954547, 2.87363, 11.595889], [0.497728, 2.011541, 7.0], [-0.995455, 3.448356, 8.078039], [-0.995455, 3.448356, 10.51785], [0.497728, 2.011541, 11.595889], [3.981819, 1.149452, 7.0], [2.488637, 2.586267, 8.078039], [2.488637, 2.586267, 10.51785], [3.981819, 1.149452, 11.595889], [7.46591, 0.287363, 7.0], [5.972728, 1.724178, 8.078039], [5.972728, 1.724178, 10.51785], [7.46591, 0.287363, 11.595889], [4.479546, 10.632432, 7.0], [9.45682, 0.862089, 8.078039], [9.45682, 0.862089, 10.51785], [4.479546, 10.632432, 11.595889], [-4.977273, 9.770343, 7.0], [0.0, 0.0, 8.078039], [0.0, 0.0, 10.51785], [-4.977273, 9.770343, 11.595889], [8.937274, 0.17, 19.695011], [10.015683, 2.03786, 18.53093], [10.015683, 2.03786, 16.09897], [8.937274, 0.17, 14.934889], [5.702046, 5.773579, 19.695011], [6.780455, 7.641439, 18.53093], [6.780455, 7.641439, 16.09897], [5.702046, 5.773579, 14.934889], [5.702046, 2.03786, 19.695011], [6.780455, 3.905719, 18.53093], [6.780455, 3.905719, 16.09897], [5.702046, 2.03786, 14.934889], [-0.768409, 9.509298, 19.695011], [6.780456, 0.17, 18.53093], [6.780456, 0.17, 16.09897], [-0.768409, 9.509298, 14.934889], [2.466818, 7.641439, 19.695011], [3.545228, 9.509298, 18.53093], [3.545228, 9.509298, 16.09897], [2.466818, 7.641439, 14.934889], [2.466818, 3.905719, 19.695011], [3.545228, 5.773579, 18.53093], [3.545228, 5.773579, 16.09897], [2.466818, 3.905719, 14.934889], [2.466819, 0.17, 19.695011], [3.545228, 2.03786, 18.53093], [3.545228, 2.03786, 16.09897], [2.466819, 0.17, 14.934889], [-0.768409, 5.773579, 19.695011], [0.31, 7.641439, 18.53093], [0.31, 7.641439, 16.09897], [-0.768409, 5.773579, 14.934889], [-0.768409, 2.03786, 19.695011], [0.31, 3.905719, 18.53093], [0.31, 3.905719, 16.09897], [-0.768409, 2.03786, 14.934889], [5.702046, 9.509298, 19.695011], [0.31, 0.17, 18.53093], [0.31, 0.17, 16.09897], [5.702046, 9.509298, 14.934889], [-4.003637, 7.641439, 19.695011], [-2.925228, 9.509298, 18.53093], [-2.925228, 9.509298, 16.09897], [-4.003637, 7.641439, 14.934889], [8.937274, 3.905719, 19.695011], [-2.925228, 5.773579, 18.53093], [-2.925228, 5.773579, 16.09897], [8.937274, 3.905719, 14.934889]]}, "relaxed": {"symbols": ["S", "Ga", "Ga", "S", "S", "Ga", "Ga", "S", "S", "Ga", "Ga", "S", "S", "Ga", "Ga", "S", "S", "Ga", "Ga", "S", "S", "Ga", "Ga", "S", "S", "Ga", "Ga", "S", "S", "Ga", "Ga", "S", "S", "Ga", "Ga", "S", "S", "Ga", "Ga", "S", "S", "Ga", "Ga", "S", "S", "Ga", "Ga", "S", "S", "Ga", "Ga", "S", "Se", "Ga", "Ga", "Se", "Se", "Ga", "Ga", "Se", "Se", "Ga", "Ga", "Se", "Se", "Ga", "Ga", "Se", "Se", "Ga", "Ga", "Se", "Se", "Ga", "Ga", "Se", "Se", "Ga", "Ga", "Se", "Se", "Ga", "Ga", "Se", "Se", "Ga", "Ga", "Se", "Se", "Ga", "Ga", "Se", "Se", "Ga", "Ga", "Se", "Se", "Ga", "Ga", "Se"], "cell": [[12.940911, 0.0, 0.0], [-6.470456, 11.207158, 0.0], [0.0, 0.0, 26.890926]], "positions": [[-1.493999, 8.905527, 7.000615], [-2.986942, 10.345783, 8.070775], [-2.986328, 10.346814, 10.512577], [-1.497251, 8.903007, 11.577846], [1.988912, 8.048064, 7.000641], [0.494869, 9.484699, 8.071691], [0.496025, 9.484102, 10.5094], [1.98609, 8.049365, 11.573074], [5.475886, 7.183209, 7.000231], [3.982463, 8.621183, 8.070596], [3.983293, 8.620223, 10.511185], [5.474444, 7.187751, 11.58414], [8.958749, 6.321817, 7.000634], [7.468705, 7.757066, 8.072713], [7.469825, 7.757924, 10.514255], [8.959834, 6.316647, 11.584674], [-0.495324, 5.460375, 7.000565], [-1.991159, 6.893415, 8.071409], [-1.992265, 6.896242, 10.508767], [-0.494412, 5.45749, 11.570716], [2.98672, 4.59759, 7.000642], [1.495659, 6.035813, 8.071264], [1.493878, 6.034733, 10.506862], [2.989754, 4.602815, 11.577991], [6.470568, 3.73559, 7.000355], [4.980398, 5.173134, 8.073497], [4.982352, 5.173775, 10.514248], [6.471387, 3.736522, 11.593674], [9.953253, 2.873155, 7.0], [8.46063, 4.30757, 8.073781], [8.460054, 4.306652, 10.515309], [9.956912, 2.869994, 11.584061], [0.498634, 2.009252, 7.00014], [-0.995836, 3.446932, 8.070554], [-0.997161, 3.446664, 10.510079], [0.503275, 2.011681, 11.582609], [3.982471, 1.150212, 7.000176], [2.489212, 2.589264, 8.072409], [2.488765, 2.589284, 10.512353], [3.981844, 1.150728, 11.58672], [7.46621, 0.287028, 7.000278], [5.971237, 1.726282, 8.073899], [5.970699, 1.727179, 10.515833], [7.461802, 0.286786, 11.58652], [4.481133, 10.633974, 7.00023], [9.453552, 0.860375, 8.072848], [9.45337, 0.858709, 10.513833], [4.478303, 10.634833, 11.585932], [-4.979278, 9.770724, 7.00036], [5e-06, 0.00014, 8.072335], [0.000316, -0.000654, 10.513145], [-4.978221, 9.769158, 11.587679], [8.938259, 0.170063, 19.890129], [10.014287, 2.039975, 18.718835], [10.014871, 2.039424, 16.288233], [8.939971, 0.169843, 15.117164], [5.703052, 5.77379, 19.890034], [6.779811, 7.642719, 18.718931], [6.779535, 7.642895, 16.287249], [5.70261, 5.769431, 15.117416], [5.701599, 2.037212, 19.890926], [6.778357, 3.903177, 18.720504], [6.778792, 3.904191, 16.290201], [5.702925, 2.037104, 15.116038], [-0.768999, 9.510294, 19.88921], [6.783218, 0.171706, 18.71879], [6.783283, 0.171709, 16.288979], [-0.76317, 9.513462, 15.12439], [2.466773, 7.640729, 19.889746], [3.543293, 9.507451, 18.721093], [3.545749, 9.509505, 16.290674], [2.470712, 7.636991, 15.128746], [2.465978, 3.906071, 19.88918], [3.547982, 5.773634, 18.719308], [3.548124, 5.772844, 16.290397], [2.462958, 3.901769, 15.125773], [2.467269, 0.170217, 19.889657], [3.545201, 2.039477, 18.718889], [3.545262, 2.037234, 16.288358], [2.466442, 0.170977, 15.115278], [-0.76785, 5.773913, 19.889495], [0.309639, 7.643623, 18.719636], [0.309713, 7.643608, 16.291548], [-0.771131, 5.777158, 15.130871], [-0.769092, 2.036948, 19.889904], [0.307419, 3.903477, 18.72138], [0.308322, 3.903007, 16.292407], [-0.773412, 2.038384, 15.119605], [5.701724, 9.509893, 19.888981], [0.312142, 0.171044, 18.718922], [0.31208, 0.17002, 16.286926], [5.703329, 9.507452, 15.116182], [-4.004125, 7.641348, 19.889885], [-2.926916, 9.507656, 18.721015], [-2.927335, 9.508833, 16.290063], [-4.002534, 7.645126, 15.118823], [8.936555, 3.906478, 19.889747], [-2.923677, 5.774523, 18.719212], [-2.925935, 5.774725, 16.290057], [8.934583, 3.908673, 15.118424]]}}, "notes_on_the_results": {"warnings": ["One barrier is too near zero for this method to settle the type of alignment."]}, "run_times": ["r²SCAN+rVV10 relaxation of a free sheet in VASP, on 9×9 k-points, 2 runs (4 atoms): 320 to 364 s each on 16 vCPUs (AMD EPYC).", "r²SCAN and HSE06 bands of a free sheet in VASP, on 18×18 k-points (4 atoms): 616 s on 16 vCPUs (AMD EPYC).", "r²SCAN bands of a free sheet with spin–orbit coupling in VASP, on 36×36 k-points (4 atoms): 1,015 s on 16 vCPUs (AMD EPYC).", "r²SCAN and HSE06 bands of a free sheet in VASP, on 12×12 k-points (4 atoms): 232 s on 16 vCPUs (AMD EPYC).", "r²SCAN bands of a free sheet with spin–orbit coupling in VASP, on 24×24 k-points (4 atoms): 278 s on 16 vCPUs (AMD EPYC).", "r²SCAN+rVV10 search for the stack's spacing in VASP, on 2×2 k-points (100 atoms): 3,775 s on 60 vCPUs (Intel Xeon).", "r²SCAN+rVV10 relaxation of the stack in VASP, on 2×2 k-points (100 atoms): 2,678 s on 60 vCPUs (Intel Xeon).", "r²SCAN+rVV10 energy and dipole of the stack in VASP, on 2×2 k-points (100 atoms): 2,407 s on 60 vCPUs (Intel Xeon).", "r²SCAN+rVV10 energy and dipole of the stack's lower sheet in VASP, on 2×2 k-points (52 atoms): 467 s on 60 vCPUs (AMD EPYC).", "r²SCAN+rVV10 energy and dipole of the stack's upper sheet in VASP, on 2×2 k-points (48 atoms): 3,583 s on 60 vCPUs (Intel Xeon)."]}